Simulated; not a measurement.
{"formula": "Na2ScInO4", "space_group": "P2/m", "property": "refractive index and optical absorption", "method": {"name": "r²SCAN by independent particles, moved to HSE06's gap, without excitons, local fields, phonons or spin–orbit coupling", "program": "dft", "known_error": "In our tests on 54 crystals with direct gaps over 1.2 eV, it missed the refractive index measured below the gap by 3% on average, while Abbe numbers were about a quarter too high, and absorption near the edge was often only half the measured."}, "notes": ["The remaining notes are on the crystal's structure and ground state.", "The gap in r²SCAN is typically 20 to 30% too narrow, by our tests."], "structure": {"cell": {"a": 5.537, "b": 3.196, "c": 5.748, "beta": 108.99}, "sites": [["Na", "1a", 0, 0, 0], ["Na", "1e", 0.5, 0.5, 0], ["Sc", "1f", 0, 0.5, 0.5], ["In", "1g", 0.5, 0, 0.5], ["O", "2m", 0.227, 0, 0.7083], ["O", "2n", 0.2565, 0.5, 0.2878]], "relaxed_in": "r²SCAN", "starting_structure": "a calculated one from the Alexandria database"}, "values": {"refractive_index_at_long_wavelengths": 1.85, "electronic_permittivity": 3.44, "refractive_index_at_589_nm": 1.89, "refractive_index_at_589_nm_by_polarisation": {"nearly perpendicular to the ab plane": 1.82, "at 3° from a": 1.92, "along b": 1.92}, "birefringence_at_long_wavelengths": 0.096, "birefringence_at_589_nm": 0.104, "abbe_number": 35, "onset_of_direct_absorption_at_1_per_μm_eV": 4.77, "onset_above_band_gap_eV": 0.27, "onset_of_direct_absorption_at_10_per_μm_eV": 5.51, "direct_absorption_at_589_nm_per_μm": 0, "efficiency_of_an_ideal_solar_cell_0.5_μm_thick_by_direct_absorption_percent": 0.0}, "ground_state": {"method": "r²SCAN", "program": "dft", "energy_above_hull_meV_per_atom": 22, "magnetic_order": "none"}, "notes_on_the_results": {"notes": ["Every transition is moved up by 0.93 eV, which makes the least direct gap 4.64 eV, as in HSE06. The band gap in HSE06 is 4.50 eV, and without phonons nothing is absorbed between the two.", "The transition across r²SCAN's least direct gap, at Γ, is forbidden or nearly so: its Kane energy 2|p|²/m is under 0.01 eV. The first transition at that point whose mean Kane energy is 1 eV or more lies 0.12 eV higher.", "Some polarisation reaches 1 per μm at 4.75 eV, and at 4.87 eV all of them do, a spread of 0.12 eV. The first polarisation lies along b and the last at 7° from c, 90° apart.", "Up to 12 eV, the mean ε₂, smoothed by 0.1 eV, has peaks of 3.7 at 7.1 eV and 5.1 at 9.7 eV.", "The onsets share the error of HSE06's gap. In our tests on crystals other than halides to which it gave 4 to 6 eV, HSE06 missed 14 measured band gaps by 0.4 eV on average, nearly always too narrow, and 28 edges of absorption by as much, either way."]}, "run_times": {"this_property": ["HSE06 single point with band energies (8 atoms, 54 k-points, bands at 7 k-points): 7 s on 16 vCPUs (AMD EPYC).", "r²SCAN single point with independent-particle optics (8 atoms, 168 k-points, 84-point k-mesh for the optics, 61 bands, k·p interpolation between the k-points): 30 s on 4 vCPUs (Intel Xeon).", "r²SCAN single point with independent-particle optics (8 atoms, 168 k-points, 1 k-point for the optics, 19 empty bands): 13 s on 4 vCPUs (Intel Xeon).", "Together these used 4.7 vCPU-minutes."]}}